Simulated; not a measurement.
{"formula": "Li3NiCoMnO6", "space_group": "C2", "property": "relaxed structure and ground state", "method": {"name": "vdW-DF-cx", "program": "VASP 6.6.1", "in_general": "The crystal is relaxed with density functional theory in VASP, a plane-wave PAW code, using vdW-DF-cx, a nonlocal van der Waals functional, with spin. DFT starts from a learned potential's guess (PET-MAD or PET-OMat) where that lies near the starting structure, and from the starting structure too where the guess goes far. A few collinear magnetic orders are tried wherever a moment survives, and the relaxation keeps the starting symmetry unless such an order lowers it. All this is at 0 K, for perfectly ordered crystals, without zero-point energy, spin–orbit coupling or a Hubbard U. VASP gives the energies, forces and stresses, and our own optimiser moves the atoms and the cell, with the stress corrected for the finite cutoff.", "caveats": ["This functional's exchange is a GGA's, which makes a magnetic insulator's gap far too narrow, or closes it. In our test rev-vdW-DF2 gave NiCl₂ 1.0 eV, where HSE06 gave 4.2.", "The real crystal has Ni, Co and Mn mixed on one site. This is an ordered model of it."]}, "notes": ["This functional's exchange is a GGA's, which makes a magnetic insulator's gap far too narrow, or closes it. In our test rev-vdW-DF2 gave NiCl₂ 1.0 eV, where HSE06 gave 4.2."], "values": {"volume_Å3_per_atom": 8.32, "density_g_per_cm3": 4.81, "formation_energy_eV_per_atom": -1.69, "band_gap_eV": 0.74, "least_direct_gap_eV": 0.75, "magnetic_order": "ferrimagnetic", "net_spin_moment_μB_per_formula_unit": 1.0, "largest_atomic_spin_moment_μB": 2.41}, "structure": {"cell": {"a": 4.949, "b": 8.569, "c": 4.992, "beta": 109.4}, "sites": [["Li", "2a", 0, 0, 0], ["Li", "2a", 0, 0.3282, 0], ["Li", "2a", 0, 0.6697, 0], ["Ni", "2b", 0, 0.165, 0.5], ["Co", "2b", 0, 0.832, 0.5], ["Mn", "2b", 0, 0.4984, 0.5], ["O", "4c", 0.2251, 0.6643, 0.7257], ["O", "4c", 0.249, 0.4904, 0.2774], ["O", "4c", 0.2484, 0.3409, 0.723]], "relaxed_in": "vdW-DF-cx", "starting_structure": "a calculated one from the Materials Project", "before_relaxation": {"space_group": "C2", "cell": {"a": 5.041, "b": 8.854, "c": 5.12, "beta": 108.85}, "sites": [["Li", "2a", 0, 0, 0], ["Li", "2a", 0, 0.3322, 0], ["Li", "2a", 0, 0.6652, 0], ["Ni", "2b", 0, 0.1656, 0.5], ["Co", "2b", 0, 0.8304, 0.5], ["Mn", "2b", 0, 0.4996, 0.5], ["O", "4c", 0.2273, 0.658, 0.7309], ["O", "4c", 0.2406, 0.496, 0.2742], ["O", "4c", 0.2451, 0.3435, 0.7255]]}}, "notes_on_the_results": {"notes": ["Relaxed Li₃NiCoMnO₆: space group C2, 12 atoms in the primitive cell, 8.32 Å³ per atom, 4.81 g/cm³", "Neighbours: Li1, Li2 and Li3 have 6 O at 2.03 to 2.16 Å [LiO₆ octahedron, angles 83 to 97°]. Ni has 6 O (2 at 2.02 and 4 at 2.03 Å) [NiO₆ octahedron, angles 84 to 96°]. Co has 6 O (2 at 1.92 and 4 at 1.93 Å) [CoO₆ octahedron, angles 84 to 93°]. Mn has 6 O (4 at 1.91 and 2 at 1.92 Å) [MnO₆ octahedron, angles 84 to 93°]. O1, O2 and O3 have 1 Mn at 1.91 to 1.92 Å, 1 Co at 1.92 to 1.93 Å, 3 Li at 2.03 to 2.16 Å and 1 Ni at 2.02 to 2.03 Å. The shortest Li–Li distance is 2.81 Å, Ni–Co 2.85 Å, Co–Mn 2.86 Å, Ni–Mn 2.86 Å, Li–Co 2.86 Å, Li–Ni 2.86 Å and Li–Mn 2.87 Å.", "Formation energy: −1.690 eV per atom, from bcc Li (space group Im-3m), ferromagnetic fcc Ni (space group Fm-3m), ferromagnetic hcp Co (space group P6_3/mmc), antiferromagnetic fcc Mn (space group Fm-3m, not its usual form) and O₂ molecules.", "Magnetism: undecided, since the lowest states are too close to rank with confidence. One has opposed spins and no net moment, and the results here are for another, which is ferrimagnetic, with a net moment of 1.00 μB per formula unit (μ₀M = 0.117 T). Spins are opposed in all of the Mn–Ni pairs at 2.86 Å. The moments within atomic spheres, whose radii are about 0.4 of each atom's shortest bond and so grow with it, are Ni −1.41, Mn 2.41, O1 −0.05, O2 −0.05, O3 −0.05 μB.", "No state is clearly lower than this one, of those found from 18 collinear starts. On the structure relaxed from parallel spins, rougher runs with fewer k-points give the states these energies in meV per Ni or Mn atom, by the share of pairs that are opposed: 2/3 of Mn–Ni at 2.85 Å, half at 5.00 Å and all of Ni–Ni at 5.01 Å, −10.2; 2/3 of Mn–Ni at 2.85 Å, half at 5.00 Å and none of Ni–Ni at 5.01 Å, −9.6; 2/3 of Mn–Ni at 2.85 Å, none at 5.00 Å and all of Ni–Ni at 5.01 Å, −9.2; all of Mn–Ni at 2.85 Å, none at 5.00 Å and all of Ni–Ni at 5.01 Å, −7.8; this order (all of Mn–Ni at 2.85 Å, all at 5.00 Å and none of Ni–Ni at 5.01 Å), −7.4; parallel, 0. With each relaxed and with the full k-points, this state lies 11.4 meV per Ni or Mn atom below parallel spins. The gap depends on the order: in vdW-DF-cx and on the same k-points, the other state, with opposed spins and no net moment, has a gap that is 0.13 eV wider. The list leaves out further states, from −9.1 up.", "Band gap (vdW-DF-cx): 0.74 eV, indirect, from a point near k = (0.38, 1, −0.36) to a point near k = (0.33, 1, −0.17). At their nearest, the two edges' k-points lie 0.25 Å⁻¹ apart. Both edges belong to the minority spin. The least direct gap within one spin is 0.75 eV, at a point near k = (0.35, 1, −0.31). Here k is in the reciprocal axes of the conventional cell."]}, "run_times": {"this_calculation": ["VASP, vdW-DF-cx single point, 15 runs (12 atoms): from 33 s (100 k-points, light settings) to 4.1 min (5×5×5 k-mesh, spin-polarised, light settings) on 16 vCPUs, summing to 31 min.", "VASP, vdW-DF-cx single point, 14 runs (24 atoms, spin-polarised): from 80 s (48 k-points, light settings) to 5.8 min (108 k-points) on 32 vCPUs, summing to 44 min.", "The learned potential PET-OMat, finite-difference Hessian to precondition DFT's relaxation, 5 runs: from 9 s (12 atoms) to 13 s (24 atoms) on 4 vCPUs (AMD EPYC), summing to 54 s.", "VASP, vdW-DF-cx relaxation, 2 runs (12 atoms, 96 k-points, spin-polarised, 4 steps): 6.6 to 7.2 min each on 16 vCPUs.", "VASP, vdW-DF-cx relaxation, 3 runs (24 atoms, spin-polarised, 4 steps): from 7.5 min to 14 min (both of those: 48 k-points) on 32 vCPUs, summing to 34 min.", "VASP, vdW-DF-cx single point with band energies (12 atoms, 6×6×6 k-mesh, bands at 430 k-points, spin-polarised): 10 min on 16 vCPUs (AMD EPYC).", "Together these used 56 vCPU-hours."]}}